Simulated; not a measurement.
{"formula": "Lu3Os", "space_group": "Pnma", "property": "plasma frequency and Fermi velocity", "method": {"name": "r²SCAN", "program": "The DFT code and BoltzTraP2 26.3.1", "known_error": "In our tests on 28 metals, its plasma frequencies missed the measured ones by 13% in the median and were mostly too high, most of all in the magnets Fe and FeSn, at 1.7 and 2.6 times the measured."}, "notes": ["BoltzTraP2 interpolated the bands from 658 irreducible k-points. The sums over the Fermi surface are at 300 K, without spin–orbit coupling. The plasma frequency is Drude's, unscreened. All electrons are taken to have one mean free path λ, which isn't calculated. Correlations that make electrons heavier are left out."], "values": {"plasma_frequency_eV": 2.01, "rms_fermi_velocity_1e5_m_per_s": 2.59, "resistivity_times_mean_free_path_1e-16_ohm_m2": 34.5, "lowest_plasma_frequency_eV": 1.89, "highest_plasma_frequency_eV": 2.19, "resistivity_times_mean_free_path_along_best_axis_1e-16_ohm_m2": 29.6, "resistivity_times_mean_free_path_along_worst_axis_1e-16_ohm_m2": 40.2}, "structure": {"cell": {"a": 7.272, "b": 8.749, "c": 6.122}, "sites": [["Lu", "4c", 0.0385, 0.25, 0.1241], ["Lu", "8d", 0.1747, 0.0614, 0.6655], ["Os", "4c", 0.3822, 0.25, 0.9631]], "relaxed_in": "r²SCAN", "starting_structure": "a calculated one from the Materials Project"}, "ground_state": {"method": "r²SCAN", "program": "dft", "energy_above_hull_meV_per_atom": 0, "magnetic_order": "none"}, "notes_on_the_results": {"notes": ["The plasma frequency is 2.19 eV along b, 1.93 along c and 1.89 along a, with a root mean square of 2.01. On their own k-mesh, these sums have 0.56 states per eV and atom at the Fermi level.", "The resistivity times λ is 29.6 × 10⁻¹⁶ Ω m² along b, 35.5 along c and 40.2 along a, with a harmonic mean of 34.5."]}, "run_times": {"this_property": ["r²SCAN single point with band energies, 8 runs (16 atoms, 120 k-points): from 12 s (bands at 45 k-points) to 74 s (bands at 329 k-points) on 16 vCPUs, summing to 6.6 min.", "BoltzTraP2, band interpolation and Boltzmann transport, 4 runs (16 atoms, 10 bands): from 2 s (45 irreducible k-points) to 5 s (658 irreducible k-points) on 4 vCPUs (Intel Xeon), summing to 15 s.", "Together these used 1.8 vCPU-hours."]}}